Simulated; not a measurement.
{"formula": "MoO3", "space_group": "P6_3/m", "property": "point defect", "of": {"defect": "interstitial Li"}, "method": {"name": "DD-RSH-CAM supercell at one k-point, with the atoms held where r²SCAN left them after a search in PBEsol, and corrected for its size", "program": "VASP 6.6.1, with our DFT code for the band gap and the permittivities, and pydefect 0.10.1 for the correction"}, "notes": ["Charges from +1 to −1 were calculated, in a supercell of 72 atoms whose images lie 10.7 Å apart. There, at one mean-value k-point, away from Γ, VASP relaxed six defect structures with PBEsol, and then, with r²SCAN, the best at each charge that the defect held. A relaxation stops, often at its first step in the second functional, once it is predicted to gain under 4 meV more in the first or 8 meV in the second, and that gain is counted. One that runs out of steps may have up to 50 meV left. The size correction (after Kumagai and Oba) uses a static permittivity of 7.7 to 15.1 by axis.", "Only its likeliest places were calculated, so a lower one may have been missed. Only the nearest neighbours are listed, so longer bonds may be left out.", "The remaining notes are on the crystal's structure and ground state.", "In a wide-gap oxide of Ti, V, Nb, Ta, Mo or W, the gap in r²SCAN is typically 0 to 15% below the measured edge of absorption, by our tests."], "caution": "Some of these results are doubtful; see the notes after them.", "structure": {"cell": {"a": 10.745, "c": 3.692}, "sites": [["Mo", "6h", 0.1086, 0.461, 0.25], ["O", "6h", 0.0141, 0.2818, 0.25], ["O", "6h", 0.2153, 0.7155, 0.25], ["O", "6h", 0.5013, 0.422, 0.25]], "relaxed_in": "r²SCAN", "starting_structure": "a calculated one from the Open Quantum Materials Database"}, "values": {"host_band_gap_eV": 6.03, "stable_charges": [1, 0], "further_charges_may_be_stable": true, "transition_levels": [{"charges": "+1/0", "above_valence_band_eV": 4.87, "below_conduction_band_eV": 1.15}]}, "ground_state": {"method": "r²SCAN", "program": "our DFT code", "energy_above_hull_meV_per_atom": 45, "magnetic_order": "none"}, "notes_on_the_results": {"notes": ["VASP then ran DD-RSH-CAM on two of the defect's structures and on the perfect cell, with the atoms held. Those are the states that were stable in r²SCAN or might become so, and the hybrid hasn't tested any other charge. The valence-band top is the perfect cell's highest level, moved by r²SCAN's step from its k-point to the true top, and the gap of 6.0 eV is DD-RSH-CAM's by our DFT code. DD-RSH-CAM's share of exact exchange falls from 100% at short range to 27% at long range, which is the inverse of the crystal's electronic permittivity, and is half way between at 0.4 Å. Where a band edge is made of d levels whose shell isn't full, DD-RSH-CAM's gap can be far too wide: by 1 to 3 eV in the monoxides from MnO to NiO (Liu et al., 2020, J. Phys.: Condens. Matter 32, 015502). In our tests it is 0.7 eV too wide in TiO₂, whose shell is empty, and in LiCoO₂, whose cobalt has no moment, it is 6.5 eV where HSE06 gives 4.2.", "As the Fermi level rises through the gap, the defect's charge goes from +1 to 0. (+1/0) lies 4.87 eV above the valence-band top and 1.15 eV below the conduction-band bottom. No negative state was found to be stable in the gap (but no starting structure put a second electron into the first one's distortion).", "Counting from the valence-band top, the study from r²SCAN's energies, in HSE06's gap of 4.3 eV, has (+1/0) at 3.48 eV. That puts (+1/0) 0.84 eV below HSE06's conduction-band bottom. That study's energy at a charge of 0 isn't plain r²SCAN's, whose self-interaction tends to spread a carrier. The trapped electron's energy is taken from its orbital, as calculated in the same structure without that carrier.", "At a charge of +1, it has 3 O at 2.01 Å. At a charge of 0, with one unpaired electron and 68% of the atoms' spin on one Mo, it has 3 O at 1.97 to 2.00 Å.", "At a charge of 0, DD-RSH-CAM leaves a force of 1.9 eV/Å, net of any in the perfect cell, on an atom, so that state might gain up to some tenths of an eV by relaxing. With self-interaction taken out, the study in r²SCAN traps an electron 0.84 eV from the conduction-band bottom, at a charge of 0. Methods can differ by half an eV or more on such a carrier, even on one structure.", "The remaining notes are on the crystal's structure and ground state.", "The crystal lies 45 meV per atom above another structure of this formula, one from the Materials Project in space group P2_1/c.", "Another structure of this formula, a measured one (COD 9014987) in space group Pnma, lies 17 meV per atom below the crystal."], "on_the_method": {"known_error": "This sort of defect wasn't checked systematically, but donors' levels deeper than 0.1 eV were 0.4 eV from measured ones on average, and anion vacancies' 0.2 eV."}}, "run_times": {"this_property": ["Our DFT code, r²SCAN DFPT permittivity and Born charges with their ground state (24 atoms, 54 k-points, further k-points of its own for the field's response): 18 s on 16 vCPUs (AMD EPYC).", "Our DFT code, RPA@r²SCAN dielectric matrix at one q-point with its ground state (24 atoms, 3 k-points, 1,540 empty bands, 150 eV screening cutoff): 74 s on 16 vCPUs (Intel Xeon).", "Our DFT code, DD-RSH-CAM single point (24 atoms, 20 k-points): 60 s on 16 vCPUs (Intel Xeon).", "Our DFT code, DD-RSH-CAM's screened stand-in single point with band energies, 2 runs (24 atoms, 20 k-points): 64 s (bands at 1 k-point) and 2.3 min (bands at 2 k-points) on 16 vCPUs (Intel Xeon).", "Our DFT code, r²SCAN single point (24 atoms, 54 k-points): 16 s on 4 vCPUs (Intel Xeon).", "Our DFT code, HSE06 single point with band energies, 2 runs (24 atoms, 20 k-points): 56 s (bands at 1 k-point) and 1.8 min (bands at 2 k-points) on 16 vCPUs (Intel Xeon).", "Our DFT code, r²SCAN single point with band energies (24 atoms, 72 k-points, bands at 4 k-points): 12 s on 4 vCPUs (Intel Xeon).", "Our DFT code, r²SCAN DFPT Γ-point phonons, permittivity and Born charges with their ground state (24 atoms, 54 k-points, further k-points of its own for the field's response): 58 s on 16 vCPUs (AMD EPYC).", "pydefect, finite-size charge corrections, 14 runs: 2 to 4 s each on 4 vCPUs (Intel Xeon), summing to 37 s.", "Its runs, timed or not, include those on the perfect crystal, and the semilocal search for the defect's structures."]}}